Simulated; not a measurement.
{"subject": "Segregation of Pd to the coincidence interface of Cu(111) with Ta-terminated rock-salt TaN(111)", "series": ["Guests at the coincidence interface of Cu(111) with Ta-terminated rock-salt TaN(111), in which the guest changes", "Pd at the interfaces of Cu (fcc), in which the other material or the faces that meet changes"], "method": "Plane-wave PAW r²SCAN, at a cutoff of 510 eV, with no spin–orbit coupling, zero-point energy or entropy. The periodic cell has 154 sites and one guest for every 0.72 nm² of the interface, 9.1 Å from its images. Its size is fixed, and its second interface, whose atoms are held, is 14.6 Å away across the Cu. The learned potential PET-MAD proposed forms at the interface from 41 starts. r²SCAN relaxed 17 of those forms, mostly the likeliest to be lowest. The perfect crystal, in a cell of 108 sites, was searched likewise. The starts had the guest both on sites and in holes, and an atom that it replaces goes to the perfect crystal. A guest beside a vacancy wasn't tried, and a large one may lie lower there. Nor was it tried on the sites of the TaN or inside that, where it may lie lower. Relaxations ran to 0.015 eV/Å, looser than the program's default, on 6 k-points with a Gaussian smearing of 0.25 eV. Each energy is a single point on 33 k-points, at a smearing of 0.15 eV, with a search for lower electronic states, extrapolated to no smearing. In those the program solves a few k-points and interpolates to the rest, which isn't its default, and the search's trials take a coarser mesh. The other cells' meshes are about as dense. The other methods are such single points on r²SCAN's lowest structures, scaled to their own volume of Cu: PBEsol (480 eV, lengths × 0.9964) and RPBE (480 eV, lengths × 1.0269). Neighbours are an element's atoms up to 1.25 times as far as its nearest. A segregation energy is a form's energy less that of the guest's lowest form in the perfect crystal, so a negative one means that the interface binds it. Whether the guest would dissolve or precipitate isn't tested.", "known_errors": "In our tests on 6 cases at interfaces, twice the area moved the lowest segregation energy by 0.04 eV on average (8% of the mean size, and at most 0.11 eV), and the change in the work of separation by 0.07 eV on average (8% of the mean size, and at most 0.18 eV). Harder searches on other potentials found a form over 0.05 eV lower, in the bulk or at the interface, in none of 20 random cases, and on the faces in 4 of 20. None of those tests had a compound wire or SiO2. ", "lab_check": "Too few measurements could be compared to pass or fail our segregation energies at interfaces. Against the only one, a loosely measured enthalpy at Al's interface with Al₂O₃, r²SCAN bound the guest too weakly, by 57% of the measured size.", "clean_interface": {"method": "r²SCAN", "surface_cells_of_wire_and_partner": [13, 9], "angle_between_their_shortest_lattice_vectors_deg": 13.9, "wire_strain_percent": 0, "partner_principal_strains_percent": [-2.3, -2.3], "wire_thickness_A": 14.6, "partner_thickness_A": 10.1, "wire_atoms_in_a_full_layer": 13, "wire_atoms_added_at_the_interface": 0, "wires_outer_layers": [{"atoms": 13, "spacing_from_the_partners_first_layer_A": 2.23}], "pairs_across_the_interface": {"Cu-N": {"shortest_A": 3.46}, "Cu-Ta": {"shortest_A": 2.46, "within_3.62_A": {"pairs_per_nm2": 52.8, "mean_A": 2.85}}}, "work_of_separation_J_m2": 4.08, "work_of_parting_one_layer_within_the_wire_J_m2": 2.9, "partner": "Every layer of it has distorted, by 0.15 to 0.3 Å.", "found_by": "learned potentials' searches over translations and the number of the wire's atoms, with the lowest forms relaxed in r²SCAN. The orientation and termination were chosen, and the interface was kept sharp."}, "in_the_perfect_crystal": [{"form": "in place of Cu", "r²SCAN": {"site_without_the_guest": {"neighbours": "12 Cu at a mean 2.53 Å", "Voronoi_volume_A3": 11.4}, "guest_to_neighbours_A": {"Cu": [2.57, 2.57, 2.57, 2.57, 2.57, 2.57, 2.57, 2.57, 2.57, 2.57, 2.57, 2.57]}, "guest_Voronoi_volume_A3": 12.0, "largest_move_of_the_host_A": 0.04, "guest_Bader_charge_e": -0.41}}], "at_the_interface": [{"form": "in place of Cu, 1.1 Å from the plane", "such_places_per_nm2": 1.39, "r²SCAN": {"site_without_the_guest": {"neighbours": "8 Cu at a mean 2.52 Å and 3 Ta at a mean 2.77 Å", "Voronoi_volume_A3": 12.5}, "guest_to_neighbours_A": {"Cu": [2.48, 2.52, 2.57, 2.59, 2.6, 2.61, 2.63, 2.7, 2.92], "Ta": [2.67, 2.71, 2.97]}, "guest_Voronoi_volume_A3": 13.2, "largest_move_of_the_host_A": 0.11, "guest_Bader_charge_e": -0.73, "segregation_energy_eV": -0.08}}, {"form": "in place of Cu, 1.1 Å from the plane", "such_places_per_nm2": 1.39, "r²SCAN": {"site_without_the_guest": {"neighbours": "9 Cu at a mean 2.57 Å and 3 Ta at a mean 2.89 Å", "Voronoi_volume_A3": 12.7}, "guest_to_neighbours_A": {"Cu": [2.5, 2.51, 2.52, 2.55, 2.56, 2.58, 2.65, 2.78, 2.92], "Ta": [2.55, 2.92]}, "guest_Voronoi_volume_A3": 13.4, "largest_move_of_the_host_A": 0.15, "guest_Bader_charge_e": -0.7, "segregation_energy_eV": -0.08}}, {"form": "in place of Cu, 1.1 Å from the plane", "such_places_per_nm2": 1.39, "r²SCAN": {"site_without_the_guest": {"neighbours": "9 Cu at a mean 2.56 Å and 2 Ta at a mean 2.77 Å", "Voronoi_volume_A3": 12.7}, "guest_to_neighbours_A": {"Cu": [2.49, 2.5, 2.51, 2.56, 2.57, 2.58, 2.63, 2.78, 2.97], "Ta": [2.54, 2.96]}, "guest_Voronoi_volume_A3": 13.4, "largest_move_of_the_host_A": 0.13, "guest_Bader_charge_e": -0.69, "segregation_energy_eV": -0.07}}, {"form": "in place of Cu, 1.1 Å from the plane", "such_places_per_nm2": 1.39, "r²SCAN": {"site_without_the_guest": {"neighbours": "9 Cu at a mean 2.57 Å and 3 Ta at a mean 2.84 Å", "Voronoi_volume_A3": 12.5}, "guest_to_neighbours_A": {"Cu": [2.51, 2.52, 2.52, 2.53, 2.54, 2.58, 2.71, 2.73, 2.93], "Ta": [2.56, 2.84, 3.19]}, "guest_Voronoi_volume_A3": 13.2, "largest_move_of_the_host_A": 0.1, "guest_Bader_charge_e": -0.68, "segregation_energy_eV": -0.06}}, {"form": "in place of Cu, 3.1 Å from the plane", "such_places_per_nm2": 1.39, "r²SCAN": {"site_without_the_guest": {"neighbours": "12 Cu at a mean 2.56 Å", "Voronoi_volume_A3": 11.8}, "guest_to_neighbours_A": {"Cu": [2.5, 2.54, 2.55, 2.57, 2.59, 2.59, 2.61, 2.62, 2.63, 2.63, 2.65, 2.7]}, "guest_Voronoi_volume_A3": 12.4, "largest_move_of_the_host_A": 0.1, "guest_Bader_charge_e": -0.42, "segregation_energy_eV": -0.06}}, {"form": "in place of Cu, 1.1 Å from the plane", "such_places_per_nm2": 1.39, "r²SCAN": {"site_without_the_guest": {"neighbours": "9 Cu at a mean 2.57 Å and 2 Ta at a mean 2.73 Å", "Voronoi_volume_A3": 12.6}, "guest_to_neighbours_A": {"Cu": [2.51, 2.51, 2.52, 2.52, 2.53, 2.59, 2.71, 2.75, 2.92], "Ta": [2.54, 2.92], "N": [3.44]}, "guest_Voronoi_volume_A3": 13.3, "largest_move_of_the_host_A": 0.13, "guest_Bader_charge_e": -0.66, "segregation_energy_eV": -0.06}}, {"form": "in place of Cu, 1.0 Å from the plane (the roomiest site)", "such_places_per_nm2": 1.39, "r²SCAN": {"site_without_the_guest": {"neighbours": "9 Cu at a mean 2.58 Å and 3 Ta at a mean 2.81 Å", "Voronoi_volume_A3": 12.8}, "guest_to_neighbours_A": {"Cu": [2.48, 2.51, 2.57, 2.57, 2.6, 2.64, 2.66, 2.69, 2.9], "Ta": [2.72, 2.75, 3.02]}, "guest_Voronoi_volume_A3": 13.4, "largest_move_of_the_host_A": 0.15, "guest_Bader_charge_e": -0.74, "segregation_energy_eV": -0.03}}, {"form": "in place of Cu, 1.1 Å from the plane (the tightest site)", "such_places_per_nm2": 1.39, "r²SCAN": {"site_without_the_guest": {"neighbours": "9 Cu at a mean 2.43 Å and 1 Ta at a mean 2.46 Å", "Voronoi_volume_A3": 11.0}, "guest_off_that_site_A": 1.02, "guest_to_neighbours_A": {"Cu": [2.46, 2.48, 2.5, 2.54, 2.56, 2.57, 2.64, 2.82, 2.9], "Ta": [2.49]}, "guest_Voronoi_volume_A3": 13.3, "largest_move_of_the_host_A": 0.93, "guest_Bader_charge_e": -0.64, "segregation_energy_eV": 0.31}}], "lowest_form": {"segregation_energy_eV": {"r²SCAN": -0.08, "PBEsol": -0.12, "RPBE": -0.14}, "agreement": "The methods agree on the sign. In r²SCAN, PBEsol and RPBE the interface binds the guest. They span 0.06 eV, or 43% of the largest."}, "cohesion": {"method": "The cell is parted between its two materials by 13 Å of vacuum, with a dipole correction, and relaxed. The change in the work of separation is the guest's energy on the faces less that in its lowest form at the interface (Rice and Wang's measure), so a positive one strengthens it and a negative one embrittles it. This is ideal brittle parting, with no plasticity, and it matters only as far as the guest gathers there. r²SCAN relaxed 8 of the potential's forms on the faces. The two materials stay joined at the cell's second interface.", "lab_check": "This sort missed its lab check, of the sign of a guest's effect on adhesion. With the guest in the lowest form that counted on either face, r²SCAN (in some cases r²SCAN+rVV10) had the right sign in 12 of 13 cases where it lowers a measured adhesion, and in 6 of 11 where it raises one (3 of 11 before we found values on oxides' faces unsound, and stopped counting them). With the guest kept on the wire's face those were 9 of 13 and 9 of 11. Most of the measurements are loose, and a bare face can be far more reactive than a real one.", "doubts": ["Some of these results are doubtful; see the notes after them."], "with_the_guest_on_the_face_of_the_wire": {"form": "in place of Cu, in the outermost plane of the face of Cu", "r²SCAN": {"site_without_the_guest": {"neighbours": "9 Cu at a mean 2.52 Å"}, "guest_to_neighbours_A": {"Cu": [2.57, 2.57, 2.57, 2.57, 2.57, 2.57, 2.59, 2.6, 2.6]}, "largest_move_of_the_host_A": 0.06, "guest_Bader_charge_e": -0.39, "change_in_work_function_eV": 0.0, "segregation_energy_eV": -0.19}, "change_in_work_of_separation_eV_per_guest": {"r²SCAN": -0.11, "PBEsol": -0.02, "RPBE": 0.0}}, "with_the_guest_on_the_face_of_the_other_material": {"form": "added, 1.8 Å beyond the outermost plane of the face of TaN", "r²SCAN": {"guest_to_neighbours_A": {"Ta": [2.59, 2.6, 2.62], "N": [3.38, 3.41, 3.56]}, "largest_move_of_the_host_A": 0.15, "guest_Bader_charge_e": -0.93, "change_in_work_function_eV": -0.38}}, "notes_on_the_results": {"doubts": ["The clean Cu parts more easily within itself, so this isn't where the joint would break, and its own atoms may also gain by staying on the other face."]}}, "structure": {"about": "The lowest form at the interface, relaxed in r²SCAN, in Å, from the guest outwards. The interface is normal to z.", "cell": [[8.849, 2.19, 0.0], [-6.321, 6.569, 0.0], [-0.134, -0.083, 24.787]], "atoms": "Pd 0.00 0.00 0.00; Cu -1.43 -2.02 0.03; Cu -1.46 2.05 -0.11; Cu -0.02 -1.38 -2.17; Cu 2.58 0.23 -0.01; Cu 1.59 -2.05 -0.09; Cu 1.11 2.36 -0.01; Cu 1.25 0.87 -2.14; Ta 1.24 0.88 2.20; Cu -1.33 0.79 -2.22; Ta -1.69 0.17 2.12; Cu -2.92 0.03 -0.13; Ta 0.35 -2.04 2.13; N -0.05 -0.36 3.42; Cu 2.57 -1.30 -2.18; Cu -2.56 -1.36 -2.17; Cu -0.07 3.04 -2.12; Ta -0.86 3.07 2.16; Cu 0.06 -3.95 -0.10; Ta 3.30 -1.31 2.15; Cu -1.32 -3.51 -2.16; Cu 1.21 -3.48 -2.34; Cu 3.78 0.89 -2.11; N 0.75 2.50 3.58; Cu 1.23 -0.60 -4.21; N -2.22 1.84 3.39; Ta -2.60 -2.82 2.33; Cu -1.29 -0.62 -4.26; Cu -3.84 2.29 -0.52; Cu -0.03 1.59 -4.22; Cu 2.44 3.10 -2.19; N 2.83 0.32 3.58; N -2.96 -0.96 3.36; Cu -3.86 0.81 -2.35; Cu -2.52 3.04 -2.34; Cu 3.99 -2.30 -0.13; N 2.04 -2.60 3.39; N -0.76 -3.29 3.41; Ta -3.83 2.36 1.95; Cu 4.95 0.00 0.03; Ta -0.64 1.20 4.81; Cu -0.06 -2.78 -4.31; Ta 1.48 -1.00 4.82; Cu 2.51 1.59 -4.21; Ta -1.33 -1.58 4.77; Ta -4.73 -0.67 2.18; Cu -2.55 1.57 -4.32; Cu -5.31 0.37 -0.08; Cu 5.06 -1.32 -2.16; Cu 2.50 -2.77 -4.31; Cu -2.55 -2.79 -4.28; Cu 3.78 -0.59 -4.25; Cu -3.81 -0.64 -4.30; Cu 1.22 3.79 -4.25; Ta 2.60 2.17 4.81; Ta -3.48 0.62 4.78; N 1.22 0.87 5.82; N -5.04 1.16 3.30; Ta 0.83 -3.83 4.79; Cu -0.02 0.13 -6.30; N 4.83 -1.95 3.54; Ta -2.75 3.37 4.84; N -1.90 -0.03 6.24; Ta 4.66 -0.09 4.63; N 0.22 -2.23 6.23; N -0.85 3.05 5.90; Cu 6.40 -2.07 0.03; Cu 1.23 -2.04 -6.33; Cu 2.50 0.13 -6.29; Cu 1.24 2.32 -6.29; Cu -1.30 -2.06 -6.38; Cu -2.55 0.11 -6.35; Cu -1.27 2.32 -6.32; Cu -5.11 1.59 -4.32; N 3.33 -1.30 5.89; Cu 5.05 -2.77 -4.29; N -2.66 -2.88 6.13; Ta -6.81 1.52 2.16; Ta -0.02 -0.34 7.30; Cu 3.78 -2.05 -6.34; Ta 0.68 2.37 7.34; N -4.68 -0.79 6.11; Cu -3.82 2.32 -6.34; N -3.98 2.15 6.31; Ta 2.69 0.24 7.34; Ta -2.14 1.85 7.35; Ta 2.08 -2.56 7.34; Cu 5.03 0.12 -6.37; Cu -5.09 0.12 -6.33; Ta -3.15 -1.22 7.54; Ta -1.02 -3.43 7.52; Ta 6.68 -2.24 4.61; Cu 1.25 0.86 -8.37; Cu -1.26 0.85 -8.37; Cu -0.03 -1.30 -8.42; Cu 2.50 -1.30 -8.37; N -0.63 1.23 8.75; N -1.33 -1.60 8.61; N 1.50 -1.03 8.75; Cu 0.01 3.04 -8.40; Cu -2.56 -1.33 -8.47; Ta 4.80 -2.03 7.33; Ta -5.33 0.90 7.34; Cu 1.23 -3.50 -8.37; Cu 6.30 -2.05 -6.37; Cu -3.83 0.84 -8.36; Cu 3.75 0.84 -8.41; Cu -2.53 3.05 -8.36; Cu 2.49 3.04 -8.38; Cu -1.29 -3.51 -8.47; N 2.37 1.92 8.76; Cu -6.36 2.32 -6.35; N -3.51 0.58 8.64; N -6.97 1.61 6.07; N 0.77 -3.88 8.64; N 0.20 4.06 8.66; N 4.38 -0.30 8.67; Cu 5.04 -1.33 -8.46; Ta 1.09 0.72 9.91; N 3.57 -3.20 8.80; Ta -1.85 -0.04 10.01; Ta 0.19 -2.24 10.01; Ta -1.01 2.97 10.03; Cu 1.27 -0.56 -10.48; Cu 0.00 1.56 -10.48; Ta 3.21 -1.43 10.02; Ta -2.67 -2.90 9.88; Cu -1.33 -0.56 -10.55; Cu -2.55 1.54 -10.33; Cu 0.00 -2.69 -10.49; Cu 2.47 1.60 -10.49; Cu 2.55 -2.75 -10.33; Ta -4.73 -0.73 9.98; Ta -4.01 2.14 10.13; Cu -1.20 3.71 -10.46; Cu -3.91 -0.63 -10.47; Cu 3.77 -0.64 -10.55; Cu -2.55 -2.79 -10.57; Cu 1.29 3.80 -10.56; Cu -5.12 1.61 -10.35; Cu -0.07 -0.10 12.15; Ta -6.92 1.47 9.97; Cu 0.94 2.22 12.12; Cu -1.51 -2.01 12.13; Cu 2.46 0.20 12.14; Cu -1.52 1.83 12.26; Cu 1.49 -2.02 12.24; Cu -3.08 -0.02 12.24; Cu -0.03 -3.97 12.21; Cu -3.80 2.35 -12.18; Cu 4.83 -0.10 12.10; Cu 3.91 -2.44 12.25; Cu -5.49 0.33 12.23; Cu 6.33 -2.15 12.11"}, "run_times": ["relaxations with the learned potential PET-MAD, which propose the guest's sites, 3 runs (108 to 154 atoms): 156 to 230 s each on 16 vCPUs (AMD EPYC).", "r²SCAN relaxation, 4 runs (108 to 109 atoms): 95 to 338 s each on 8 vCPUs (AMD EPYC).", "r²SCAN single point, with a search for lower electronic states, in the DFT code, 7 runs (108 to 154 atoms): 36 to 99 s each on one H200.", "PBEsol stresses of the perfect crystal, for its lattice, in the DFT code (1 atoms): 4 s on 16 vCPUs (AMD EPYC).", "PBEsol single point, with a search for lower electronic states, in the DFT code, 2 runs (108 to 154 atoms): 315 to 705 s each on 16 vCPUs (AMD EPYC).", "PBEsol single point, with a search for lower electronic states, in the DFT code, 2 runs (108 to 154 atoms): 22 to 44 s each on one H200.", "RPBE stresses of the perfect crystal, for its lattice, in the DFT code (1 atoms): 5 s on 16 vCPUs (AMD EPYC).", "RPBE single point, with a search for lower electronic states, in the DFT code, 2 runs (108 to 154 atoms): 544 to 667 s each on 16 vCPUs (AMD EPYC, Intel Xeon).", "RPBE single point, with a search for lower electronic states, in the DFT code, 4 runs (108 to 155 atoms): 30 to 57 s each on one H100.", "r²SCAN relaxation, in which at least one calculation stopped for want of memory, 18 runs: 222 to 353 s each on 8 vCPUs (AMD EPYC).", "r²SCAN relaxation, 13 runs (154 to 155 atoms): 307 to 2,169 s each on 16 vCPUs (AMD EPYC, AMD EPYC 9755, Intel Xeon, Intel Xeon 6975P-C).", "r²SCAN relaxation, 10 runs (154 atoms): 16 to 34 s each on one H200.", "r²SCAN relaxation, 7 runs (154 to 155 atoms): 18 to 41 s each on one H100.", "r²SCAN single point, with a search for lower electronic states, in the DFT code, 5 runs (154 atoms): 1,135 to 2,813 s each on 16 vCPUs (AMD EPYC, Intel Xeon, Intel Xeon 6975P-C).", "PBEsol single point, with a search for lower electronic states, in the DFT code, 3 runs (154 to 155 atoms): 37 to 59 s each on one H100.", "r²SCAN single point, with a search for lower electronic states, in the DFT code, 3 runs (154 to 155 atoms): 99 to 130 s each on one H100.", "RPBE single point, with a search for lower electronic states, in the DFT code (154 atoms): 50 s on one H200."]}